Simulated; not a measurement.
{"material": "Al₃Sc(111) on HfO₂(001) (tetragonal zirconia structure)", "family": "metal films on ceramics with which they would react", "design": {"metal": "Al3Sc(111)", "substrate": "t-HfO2(001)"}, "interface": "Al₃Sc(111) on HfO₂(001) (tetragonal zirconia structure)", "metal_structure": "L1₂", "model": "A clean film on a clean face, at 0 K. It is strained to a common cell with at least six of its atoms to a layer, and never to a smaller one or a multiple of that, even where the two lattices match, so it usually meets the face at many different sites. The work of adhesion is the work to part them, or twice the metal's surface energy if that is less. The contact angle follows from it by the Young–Dupré equation.", "method": "r²SCAN+rVV10 with PAW at 450 eV, in the DFT code. The learned potential PET-MAD searched for the face's reconstruction and the film's placing, and DFT relaxed the lowest that it found, with the ceramic's lower half held and the film's outer layers rigid. There is no dipole correction. Each material's crystal and surface energy, and an insulator's band edges, were calculated once beforehand, and aren't among this design's timed runs.", "check_against_measurements": {"summary": "This method failed its check. On 45 pairs that would react, changes in the work of adhesion were 1.3 J/m² from those of liquid drops, mostly read at second hand, where 0.45 was allowed and predicting none gives 0.94. Under half of the large changes had the right sign. The drops' works were divided by 0.78, for temperature. A real drop lies on the products of its reaction, while this film lies on the unreacted crystal. The angle was not scored, and the height and any barrier are unchecked.", "properties": {}}, "warnings": ["To fit the cell, the film is strained by over 7% in one direction, far more than a thick film would hold. The work to part is that strained film's, while the metal's surface energy, which sets the contact angle and caps the work of adhesion, is the unstrained one.", "The film is perfectly ordered, and none of its elements is let gather at a face. Its contact angle is only formal."], "work_of_adhesion_J_per_m2": 1.11, "work_to_part_J_per_m2": 1.11, "work_to_part_before_sides_relax_J_per_m2": 2.33, "work_to_part_by_PET_MAD_J_per_m2": 0.88, "given_back_as_sides_relax_J_per_m2": {"film": 0.21, "ceramic": 1.02}, "contact_angle_degrees": 105, "metal_surface_energy_J_per_m2": 1.5, "ceramic_surface_energy_mean_of_both_faces_J_per_m2": 1.74, "first_layer_above_highest_ceramic_atom_angstrom": 1.65, "first_layer_to_nearest_ceramic_atom": {"Al–O": {"least_angstrom": 1.85, "mean_angstrom": 2.49, "film_atoms": 12, "film_atoms_near_the_least": 6, "near_means_within_angstrom": 0.35}, "Al–Hf": {"least_angstrom": 2.87, "mean_angstrom": 3.15, "film_atoms": 12, "film_atoms_near_the_least": 8, "near_means_within_angstrom": 0.35}, "Sc–O": {"least_angstrom": 2.06, "mean_angstrom": 2.16, "film_atoms": 4, "film_atoms_near_the_least": 4, "near_means_within_angstrom": 0.35}, "Sc–Hf": {"least_angstrom": 3.15, "mean_angstrom": 3.29, "film_atoms": 4, "film_atoms_near_the_least": 3, "near_means_within_angstrom": 0.35}}, "in_the_top_angstrom_of_a_cell_of_the_bare_face": "1 O and 1 Hf", "area_angstrom2": 114.6, "film_principal_strains": [0.0714, -0.0722], "angle_as_laid_between_film_shortest_in_plane_bond_and_face_shortest_repeat_degrees": 0.0, "k_mesh": [3, 3, 1], "electron_barrier_with_HSE06_edges_eV": 1.45, "ceramic_HSE06_gap_on_its_mesh_eV": 6.36, "barrier_range_over_the_middle_atoms_eV": 0.74, "barrier_definition": "The bulk's HSE06 conduction edge, lined up on the electrostatic potential at the slab's middle atoms, less the slab's r²SCAN+rVV10 Fermi level. The range is the span of those atoms' line-ups. That span is between single sites of a thin, relaxed slab, and isn't the mean's error. In 173 test designs the innermost atoms alone moved the mean by at most about 0.25 eV.", "bulk_HSE06_and_r2SCAN_edges_seconds_on_16_CPUs": 11, "crystals": ["Al₃Sc is indexed in Pm-3m, with a = 4.079 Å, as DFT relaxed it. It started from the Materials Project's entry mp-2121, which PET-MAD relaxed first."], "structure_relaxed_by_PET_MAD": {"cell_angstrom": [[10.706, 0.0, 0.0], [0.0, 10.706, 0.0], [0.0, 0.0, 29.903]], "elements": ["O", "O", "O", "O", "O", "O", "O", "O", "O", "Hf", "Hf", "Hf", "Hf", "Hf", "Hf", "Hf", "Hf", "Hf", "O", "O", "O", "O", "O", "O", "O", "O", "O", "O", "O", "O", "O", "O", "O", "O", "O", "O", "Hf", "Hf", "Hf", "Hf", "Hf", "Hf", "Hf", "Hf", "Hf", "O", "O", "O", "O", "O", "O", "O", "O", "O", "O", "O", "O", "O", "O", "O", "O", "O", "O", "Hf", "Hf", "Hf", "Hf", "Hf", "Hf", "Hf", "Hf", "Hf", "O", "O", "O", "O", "O", "O", "O", "O", "O", "O", "O", "O", "O", "O", "O", "O", "O", "O", "Hf", "Hf", "Hf", "Hf", "Hf", "Hf", "Hf", "Hf", "Hf", "O", "O", "O", "O", "O", "O", "O", "O", "O", "Al", "Al", "Al", "Al", "Al", "Al", "Al", "Al", "Al", "Al", "Al", "Al", "Sc", "Sc", "Sc", "Sc", "Al", "Al", "Al", "Al", "Al", "Al", "Al", "Al", "Al", "Al", "Al", "Al", "Sc", "Sc", "Sc", "Sc", "Al", "Al", "Al", "Al", "Al", "Al", "Al", "Al", "Al", "Al", "Al", "Al", "Sc", "Sc", "Sc", "Sc", "Al", "Al", "Al", "Al", "Al", "Al", "Al", "Al", "Al", "Al", "Al", "Al", "Sc", "Sc", "Sc", "Sc"], "positions_angstrom": [[1.724, 0.003, 5.5], [1.724, 3.571, 5.5], [1.724, 7.14, 5.5], [5.293, 0.003, 5.5], [5.293, 3.571, 5.5], [5.293, 7.14, 5.5], [8.862, 0.003, 5.5], [8.862, 3.571, 5.5], [8.862, 7.14, 5.5], [10.643, 0.002, 6.44], [10.643, 3.571, 6.44], [10.643, 7.139, 6.44], [3.506, 0.002, 6.44], [3.506, 3.571, 6.44], [3.506, 7.139, 6.44], [7.075, 0.002, 6.44], [7.075, 3.571, 6.44], [7.075, 7.139, 6.44], [10.646, 1.786, 7.374], [10.646, 5.355, 7.374], [10.646, 8.924, 7.374], [3.509, 1.786, 7.374], [3.509, 5.355, 7.374], [3.509, 8.924, 7.374], [7.078, 1.786, 7.374], [7.078, 5.355, 7.374], [7.078, 8.924, 7.374], [1.741, 0.002, 8.092], [1.741, 3.57, 8.092], [1.741, 7.139, 8.092], [5.309, 0.002, 8.092], [5.309, 3.57, 8.092], [5.309, 7.139, 8.092], [8.878, 0.002, 8.092], [8.878, 3.57, 8.092], [8.878, 7.139, 8.092], [1.788, 1.786, 9.068], [1.788, 5.355, 9.068], [1.788, 8.923, 9.068], [5.357, 1.786, 9.068], [5.357, 5.355, 9.068], [5.357, 8.923, 9.068], [8.926, 1.786, 9.068], [8.926, 5.355, 9.068], [8.926, 8.923, 9.068], [0.0, 1.784, 10.091], [0.0, 5.353, 10.091], [0.0, 8.922, 10.091], [3.569, 1.784, 10.091], [3.569, 5.353, 10.091], [3.569, 8.922, 10.091], [7.137, 1.784, 10.091], [7.137, 5.353, 10.091], [7.137, 8.922, 10.091], [1.819, -0.052, 10.788], [1.766, 3.554, 10.768], [1.77, 7.198, 10.847], [5.333, 0.027, 10.792], [5.358, 3.573, 10.625], [5.349, 7.084, 10.721], [8.915, 0.003, 10.703], [8.932, 3.553, 10.732], [8.898, 7.146, 10.653], [0.012, -0.044, 11.613], [0.025, 3.516, 11.751], [-0.069, 7.186, 11.655], [3.588, -0.025, 11.774], [3.605, 3.574, 11.625], [3.589, 7.067, 11.698], [7.157, 0.031, 11.661], [7.127, 3.512, 11.596], [7.14, 7.077, 11.648], [10.882, 1.651, 12.624], [10.599, 5.426, 12.651], [10.462, 8.964, 12.716], [3.35, 1.814, 12.752], [3.108, 5.33, 12.671], [3.753, 8.845, 12.677], [6.94, 1.812, 12.697], [7.184, 5.239, 12.715], [6.944, 8.915, 12.649], [1.768, -0.176, 13.747], [1.268, 3.612, 13.667], [1.676, 7.192, 13.966], [5.133, 0.114, 13.62], [5.085, 3.652, 13.193], [5.324, 6.915, 13.415], [8.56, 0.074, 13.413], [8.958, 3.422, 13.372], [8.773, 7.148, 13.233], [1.304, 1.702, 14.418], [2.007, 5.282, 14.504], [1.761, 8.924, 14.934], [4.8, 1.967, 14.379], [5.73, 5.188, 14.408], [5.329, 8.845, 14.142], [8.274, 1.826, 14.422], [9.047, 5.302, 14.054], [8.807, 8.939, 14.132], [10.124, 1.612, 15.147], [10.409, 5.406, 15.528], [10.239, 8.744, 15.544], [3.053, 2.395, 15.357], [3.911, 5.031, 15.233], [3.778, 8.92, 15.384], [6.612, 3.01, 15.076], [7.53, 5.642, 15.341], [7.116, 8.674, 15.262], [17.81, 13.642, 16.982], [12.506, 10.928, 17.367], [17.851, 19.075, 17.154], [12.762, 16.38, 17.53], [18.004, 11.043, 17.216], [12.57, 18.961, 17.682], [17.873, 16.355, 17.18], [12.792, 13.533, 17.114], [15.472, 12.276, 17.453], [10.154, 9.643, 17.284], [15.558, 17.667, 17.515], [10.507, 15.01, 17.095], [9.946, 12.365, 17.232], [15.086, 9.618, 17.327], [10.044, 17.664, 17.209], [15.201, 15.03, 17.313], [10.982, 13.653, 19.663], [16.313, 10.979, 19.666], [10.888, 19.002, 19.705], [16.353, 16.302, 19.71], [10.95, 10.98, 19.67], [16.342, 19.034, 19.696], [10.998, 16.331, 19.613], [16.341, 13.655, 19.655], [8.227, 12.317, 19.621], [13.569, 9.646, 19.75], [8.244, 17.661, 19.595], [13.61, 14.985, 19.71], [13.634, 12.318, 19.672], [8.29, 9.641, 19.598], [13.73, 17.67, 19.786], [8.363, 14.992, 19.493], [9.222, 10.982, 22.048], [14.575, 19.012, 22.048], [9.222, 16.335, 22.048], [14.575, 13.659, 22.048], [9.222, 13.659, 22.048], [14.575, 10.982, 22.048], [9.222, 19.012, 22.048], [14.575, 16.335, 22.048], [11.899, 12.32, 22.048], [17.252, 9.644, 22.048], [11.899, 17.673, 22.048], [17.252, 14.997, 22.048], [17.252, 12.321, 22.048], [11.899, 9.644, 22.048], [17.252, 17.674, 22.048], [11.899, 14.997, 22.048], [18.144, 13.659, 24.403], [12.791, 10.982, 24.403], [18.144, 19.012, 24.403], [12.791, 16.335, 24.403], [18.144, 10.982, 24.403], [12.791, 19.012, 24.403], [18.144, 16.335, 24.403], [12.791, 13.659, 24.403], [15.467, 12.321, 24.403], [10.114, 9.644, 24.403], [15.467, 17.674, 24.403], [10.114, 14.997, 24.403], [10.114, 12.321, 24.403], [15.467, 9.644, 24.403], [10.114, 17.674, 24.403], [15.467, 14.997, 24.403]]}, "structure_relaxed_by_DFT": {"cell_angstrom": [[10.706, 0.0, 0.0], [0.0, 10.706, 0.0], [0.0, 0.0, 29.903]], "elements": ["O", "O", "O", "O", "O", "O", "O", "O", "O", "Hf", "Hf", "Hf", "Hf", "Hf", "Hf", "Hf", "Hf", "Hf", "O", "O", "O", "O", "O", "O", "O", "O", "O", "O", "O", "O", "O", "O", "O", "O", "O", "O", "Hf", "Hf", "Hf", "Hf", "Hf", "Hf", "Hf", "Hf", "Hf", "O", "O", "O", "O", "O", "O", "O", "O", "O", "O", "O", "O", "O", "O", "O", "O", "O", "O", "Hf", "Hf", "Hf", "Hf", "Hf", "Hf", "Hf", "Hf", "Hf", "O", "O", "O", "O", "O", "O", "O", "O", "O", "O", "O", "O", "O", "O", "O", "O", "O", "O", "Hf", "Hf", "Hf", "Hf", "Hf", "Hf", "Hf", "Hf", "Hf", "O", "O", "O", "O", "O", "O", "O", "O", "O", "Al", "Al", "Al", "Al", "Al", "Al", "Al", "Al", "Al", "Al", "Al", "Al", "Sc", "Sc", "Sc", "Sc", "Al", "Al", "Al", "Al", "Al", "Al", "Al", "Al", "Al", "Al", "Al", "Al", "Sc", "Sc", "Sc", "Sc", "Al", "Al", "Al", "Al", "Al", "Al", "Al", "Al", "Al", "Al", "Al", "Al", "Sc", "Sc", "Sc", "Sc", "Al", "Al", "Al", "Al", "Al", "Al", "Al", "Al", "Al", "Al", "Al", "Al", "Sc", "Sc", "Sc", "Sc"], "positions_angstrom": [[1.724, 0.003, 5.5], [1.724, 3.571, 5.5], [1.724, 7.14, 5.5], [5.293, 0.003, 5.5], [5.293, 3.571, 5.5], [5.293, 7.14, 5.5], [8.862, 0.003, 5.5], [8.862, 3.571, 5.5], [8.862, 7.14, 5.5], [10.643, 0.002, 6.44], [10.643, 3.571, 6.44], [10.643, 7.139, 6.44], [3.506, 0.002, 6.44], [3.506, 3.571, 6.44], [3.506, 7.139, 6.44], [7.075, 0.002, 6.44], [7.075, 3.571, 6.44], [7.075, 7.139, 6.44], [10.646, 1.786, 7.374], [10.646, 5.355, 7.374], [10.646, 8.924, 7.374], [3.509, 1.786, 7.374], [3.509, 5.355, 7.374], [3.509, 8.924, 7.374], [7.078, 1.786, 7.374], [7.078, 5.355, 7.374], [7.078, 8.924, 7.374], [1.741, 0.002, 8.092], [1.741, 3.57, 8.092], [1.741, 7.139, 8.092], [5.309, 0.002, 8.092], [5.309, 3.57, 8.092], [5.309, 7.139, 8.092], [8.878, 0.002, 8.092], [8.878, 3.57, 8.092], [8.878, 7.139, 8.092], [1.788, 1.786, 9.068], [1.788, 5.355, 9.068], [1.788, 8.923, 9.068], [5.357, 1.786, 9.068], [5.357, 5.355, 9.068], [5.357, 8.923, 9.068], [8.926, 1.786, 9.068], [8.926, 5.355, 9.068], [8.926, 8.923, 9.068], [0.0, 1.784, 10.091], [0.0, 5.353, 10.091], [0.0, 8.922, 10.091], [3.569, 1.784, 10.091], [3.569, 5.353, 10.091], [3.569, 8.922, 10.091], [7.137, 1.784, 10.091], [7.137, 5.353, 10.091], [7.137, 8.922, 10.091], [1.817, -0.048, 10.733], [1.779, 3.559, 10.717], [1.78, 7.189, 10.791], [5.331, 0.023, 10.749], [5.368, 3.57, 10.589], [5.342, 7.078, 10.726], [8.925, -0.012, 10.667], [8.925, 3.551, 10.696], [8.896, 7.154, 10.635], [0.032, -0.032, 11.64], [0.037, 3.529, 11.744], [-0.06, 7.188, 11.659], [3.583, -0.041, 11.817], [3.622, 3.573, 11.64], [3.57, 7.072, 11.752], [7.151, 0.032, 11.657], [7.117, 3.525, 11.626], [7.12, 7.102, 11.694], [10.91, 1.682, 12.567], [10.65, 5.427, 12.614], [10.629, 8.953, 12.745], [3.43, 1.831, 12.713], [3.17, 5.304, 12.641], [3.801, 8.839, 12.668], [6.972, 1.801, 12.673], [7.251, 5.268, 12.696], [7.005, 8.94, 12.647], [1.838, -0.119, 13.528], [1.329, 3.615, 13.582], [1.799, 7.169, 13.771], [5.178, 0.098, 13.523], [5.183, 3.672, 13.122], [5.418, 6.949, 13.435], [8.699, 0.089, 13.281], [8.999, 3.437, 13.302], [8.886, 7.167, 13.164], [1.374, 1.711, 14.354], [2.032, 5.279, 14.479], [1.74, 8.933, 14.711], [4.915, 1.965, 14.346], [5.81, 5.187, 14.424], [5.395, 8.876, 14.253], [8.338, 1.815, 14.37], [9.092, 5.311, 14.013], [8.862, 8.963, 14.077], [10.179, 1.571, 15.048], [10.496, 5.44, 15.441], [10.259, 8.684, 15.502], [3.115, 2.412, 15.242], [3.963, 4.998, 15.152], [3.675, 9.057, 15.249], [6.704, 3.087, 14.98], [7.645, 5.734, 15.321], [7.293, 8.474, 15.171], [17.852, 13.716, 16.861], [12.476, 10.915, 17.191], [17.738, 19.136, 17.0], [12.753, 16.341, 17.417], [17.939, 11.055, 16.964], [12.622, 18.971, 17.496], [17.858, 16.373, 17.1], [12.794, 13.55, 16.971], [15.516, 12.336, 17.333], [10.115, 9.638, 17.189], [15.54, 17.715, 17.358], [10.435, 14.996, 16.999], [9.991, 12.352, 17.096], [15.098, 9.667, 17.18], [10.17, 17.672, 17.059], [15.207, 15.065, 17.165], [10.959, 13.663, 19.536], [16.304, 11.006, 19.512], [10.872, 19.015, 19.534], [16.355, 16.34, 19.56], [10.917, 10.991, 19.538], [16.314, 19.054, 19.565], [10.966, 16.328, 19.484], [16.32, 13.696, 19.533], [8.182, 12.338, 19.442], [13.535, 9.657, 19.592], [8.191, 17.691, 19.354], [13.583, 14.99, 19.578], [13.624, 12.324, 19.479], [8.235, 9.67, 19.43], [13.715, 17.674, 19.626], [8.326, 15.007, 19.37], [9.179, 10.994, 21.893], [14.532, 19.024, 21.893], [9.179, 16.347, 21.893], [14.532, 13.671, 21.893], [9.179, 13.671, 21.893], [14.532, 10.994, 21.893], [9.179, 19.024, 21.893], [14.532, 16.347, 21.893], [11.856, 12.333, 21.893], [17.209, 9.656, 21.893], [11.856, 17.686, 21.893], [17.209, 15.009, 21.893], [17.209, 12.333, 21.893], [11.856, 9.656, 21.893], [17.209, 17.686, 21.893], [11.856, 15.009, 21.893], [18.101, 13.671, 24.248], [12.748, 10.994, 24.248], [18.101, 19.024, 24.248], [12.748, 16.347, 24.248], [18.101, 10.994, 24.248], [12.748, 19.024, 24.248], [18.101, 16.347, 24.248], [12.748, 13.671, 24.248], [15.424, 12.333, 24.248], [10.071, 9.656, 24.248], [15.424, 17.686, 24.248], [10.071, 15.009, 24.248], [10.071, 12.333, 24.248], [15.424, 9.656, 24.248], [10.071, 17.686, 24.248], [15.424, 15.009, 24.248]]}, "notes_on_the_results": {"warnings": ["By PET-MAD's energies of known phases, these two would react, by 0.11 eV an atom. This is their contact before any new phase has grown."]}, "run_times": ["search of a film's placings with PET-MAD (172 atoms): 182 s on 16 vCPUs (Intel Xeon).", "r²SCAN+rVV10 relaxation of a slab, 5 runs (64 to 172 atoms): 170 to 3,265 s each on 16 vCPUs (Intel Xeon).", "r²SCAN+rVV10 levels of a slab (172 atoms): 236 s on 16 vCPUs (Intel Xeon)."]}